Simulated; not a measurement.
{"formula": "Rb2CaPaS4", "space_group": "P2/m", "property": "refractive index and optical absorption", "method": {"name": "r²SCAN+rVV10 by independent particles, moved to HSE06's gap, without excitons, local fields, phonons or spin–orbit coupling", "program": "dft", "known_error": "We have no test on magnets, and in our tests on 54 other crystals with direct gaps over 1.2 eV, it missed the refractive index measured below the gap by 3% on average."}, "notes": ["Spin–orbit coupling, which is left out, splits a partly filled f shell, and may change the gap and this spectrum markedly.", "The onsets share the error of HSE06's gap. We have no test on such magnets, and in our tests on four magnetic dioxides of actinides HSE06 missed the measured gap by 0.3 eV on average.", "The remaining notes are on the crystal's structure and ground state.", "Few compounds of Pa have been made, so a missing competing phase is likelier than usual.", "A partly filled 5f shell has several states in r²SCAN, and a calculation can end in one that is up to 0.1 eV per atom above the lowest, with another gap and another ranking of the magnetic orders.", "r²SCAN puts the filled 5f levels of protactinium too high and the empty ones too low, so the real gap may be much wider than r²SCAN's.", "With spin–orbit coupling a gap in r²SCAN+rVV10 is usually too narrow, so it needn't be nearer the real one than the gap without.", "r²SCAN+rVV10 can choose the wrong magnetic order, or give one to a crystal that really has none."], "caution": "Some of these results are doubtful; see the notes after them.", "values": {"refractive_index_at_long_wavelengths": 2.06, "electronic_permittivity": 4.22, "refractive_index_at_589_nm": 2.16, "refractive_index_at_589_nm_by_polarisation": {"at 35° from c": 2.08, "along b": 2.17, "at 17° from a": 2.22}, "birefringence_at_long_wavelengths": 0.097, "birefringence_at_589_nm": 0.137, "abbe_number": null, "onset_of_direct_absorption_at_1_per_μm_eV": 2.35, "onset_above_band_gap_eV": 0.31, "onset_of_direct_absorption_at_10_per_μm_eV": 4.81, "direct_absorption_at_589_nm_per_μm": 0.29, "efficiency_of_an_ideal_solar_cell_0.5_μm_thick_by_direct_absorption_percent": 12.3}, "structure": {"cell": {"a": 7.124, "b": 4.167, "c": 7.953, "beta": 107.51}, "sites": [["Rb", "1a", 0, 0, 0], ["Rb", "1e", 0.5, 0.5, 0], ["Ca", "1f", 0, 0.5, 0.5], ["Pa", "1g", 0.5, 0, 0.5], ["S", "2m", 0.2456, 0, 0.6945], ["S", "2n", 0.2777, 0.5, 0.304]], "relaxed_in": "r²SCAN+rVV10", "starting_structure": "a calculated one from the Alexandria database"}, "ground_state": {"method": "r²SCAN+rVV10", "program": "dft", "energy_above_hull_meV_per_atom": 0, "magnetic_order": "antiferromagnetic"}, "notes_on_the_results": {"notes": ["Every transition is moved up by 1.32 eV, which makes the least direct gap 2.04 eV, as in HSE06. That is also its band gap, to within 0.02 eV.", "The transition across r²SCAN+rVV10's least direct gap is forbidden or nearly so: its Kane energy 2|p|²/m is under 0.01 eV. The first transition at that point whose mean Kane energy is 1 eV or more lies 2.81 eV higher.", "Direct absorption that is under 1 per μm, but can still matter in a thick piece, begins at the least direct gap of 2.04 eV.", "Some polarisation reaches 1 per μm at 2.33 eV, and at 2.49 eV all of them do, a spread of 0.16 eV. The first polarisation lies at 5° from a and the last along b, 90° apart.", "Up to 9 eV, the mean ε₂, smoothed by 0.1 eV, has peaks of 0.37 at 2.5 eV and 5.4 at 5.4 eV.", "Light of 589 nm lies above the direct gap, so the index there is the real part of a complex one, which we haven't tested and which can change fast with the wavelength. The mean index rises by 0.0006 from 656 to 486 nm, for an Abbe number of 1854.5, which doesn't count, since the crystal absorbs at or near those wavelengths.", "Sunlight (AM1.5G) offers 13.9 mA/cm² above the band gap of 2.03 eV, of which a film 500 nm thick on a mirror, with no reflection at its front, absorbs 7.8. With only the radiative loss of a perfect absorber with that gap, a film's efficiency would be 12.3%. That is as uncertain as the absorption near the edge.", "The shift exceeds the gap that it corrects, so the strength of the absorption near the edge is uncertain. Where that absorption is strong, the index is uncertain too, even at long wavelengths. In a magnet one shift for all transitions is crude, and those within an ion's own shell, which colour many such crystals, are missing. With Pa, spin–orbit coupling could lower the edge by anything from almost nothing to about 1.2 eV, and no value from this spectrum is corrected for that. If p, d or f levels of Pa form a band edge, spin–orbit coupling mixes them, which can brighten a weak or forbidden transition, though not one that parity forbids, and can shrink the spread between polarisations. r²SCAN+rVV10 misplaces the f levels of Pa, so the transitions from or to them are unreliable.", "The remaining notes are on the crystal's structure and ground state.", "The ground state's moments on protactinium are the spins alone, without the orbital moments that spin–orbit coupling brings. The real moments on protactinium, and their order, may be quite different, or they may vanish."]}, "run_times": {"this_property": ["HSE06 single point with band energies, 2 runs (16 atoms, 20 k-points, bands at 8 k-points, spin-polarised): 7.7 to 8.4 min each on 16 vCPUs (Intel Xeon).", "PBEsol+U single point, 3 runs (16 atoms, 6 k-points, spin-polarised): 14 to 88 s each on 4 vCPUs (Intel Xeon), summing to 2.5 min.", "PBEsol+U search for the lowest filling of the orbitals (16 atoms, 6 k-points, spin-polarised, light settings): 2.1 min on 4 vCPUs (Intel Xeon).", "r²SCAN+rVV10 single point with independent-particle optics, 2 runs (16 atoms, 96 k-points, spin-polarised): 69 s (1 k-point for the optics, 59 empty bands) and 7.3 min (114 empty bands, k·p interpolation between the k-points) on 16 vCPUs.", "Together these used 6.9 vCPU-hours."]}}